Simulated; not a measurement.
{"fragment": "C2H6", "formula": "C2H6", "face": "ε-TaN(10-11)", "about": "Part of a network of reactions for the thermal atomic layer deposition of TaN on itself. The slab was cut from the crystal at rev-vdW-DF2's lattice (a = 5.210, c = 2.913 Å), and is 9.2 Å thick, with its lowest 58% of atoms held and N outermost. In rev-vdW-DF2 it had the lowest surface energy of 12 endings with the film's own formula, of 4 low-index faces that aren't polar, each in its smallest cell. In rev-vdW-DF2's tests of this slab with Cl, CO and an adatom, a finer k-mesh than the energies' moved an energy of adsorption by up to 0.02 eV (0.7%), a wider cell (where the site was the same) by 0.006 eV (0.3%), and more held layers by 0.03 eV (1.1%), where the percentages are of those energies' mean size. Vibrations are taken on a rigid slab, so by the reduced mass the stretch of a bond to one of its N, other than H's, can be a quarter or more too low. The film is taken to be this form of the crystal, though it may grow in another, or be amorphous.", "method": "Plane-wave PAW DFT. rev-vdW-DF2 made the structures and vibrations, from starts that learned potentials proposed, and r²SCAN+rVV10, optB88-vdW and RPBE are single points on those structures. optB88-vdW is close kin to rev-vdW-DF2, so their agreement shows little, and RPBE has no dispersion, so it binds large fragments too weakly. A star marks what is adsorbed. Each fragment is alone in its cell on a clean face, where a film that grows is crowded and rough. Energies are electronic, with no zero-point energy unless they say so. The slab is Ta48N48, with its lowest 56 atoms held, in a cell of 1.12 nm² by 27.5 Å, with a dipole correction. Its k-mesh is 2×2 shifted for structures and 3×3 shifted for energies, which are extrapolated from a Gaussian smearing of 0.2 eV. Each energy had a search for lower electronic states. rev-vdW-DF2's also tested for a magnet, and the other methods have spin only where it found one. Free molecules and solids were relaxed in rev-vdW-DF2 too, in cells and meshes of their own, and each method has one cutoff for them and the slab. Atoms count as bonded within 1.22 times the sum of their covalent radii plus 0.1 Å, and hollows of different stacking aren't told apart. Wavenumbers are with the slab held still, so by the reduced mass the stretch of a bond to one of its atoms is too low, by up to about half where that atom is much the lighter.", "search": "The learned potential PET-MAD relaxed 40 starts, which were made by docking it at random sites. It then tried 16 changes to the lowest. Another learned potential relaxed 96 more starts. DFT relaxed 5 of the proposed structures.", "known_errors": ["Against 9 binding energies of H, O and small molecules on Ru, Rh and Ir, derived from measurements, the mean absolute error was 0.33 eV (29% of the mean size) in rev-vdW-DF2, 0.49 (43%) in r²SCAN+rVV10, 0.33 (29%) in optB88-vdW and 0.29 (25%) in RPBE. In rev-vdW-DF2, all of them were too strong. RPBE's error is mostly that of NH₃ and two alkanes, which it binds too weakly or not at all. In rev-vdW-DF2, 7 differences between them of over 0.2 eV (0.61 on average) were 25% off, and 100% had the right sign. So rev-vdW-DF2 missed our pass mark (0.2 eV and 25%, with differences under 50% off and 85% right in sign). Trends between faces are barely tested. No measured case had a halogen, a precursor or a large ligand, or was on Mo or a compound.", "A random 75 early fragments were searched again, about three times as hard and from another seed. In rev-vdW-DF2 that found a state over 0.1 eV lower (3% of a mean formation energy) in 6 of them, by at most 0.8 eV. The larger ones among them had had about 50 to 65 starts on PET-MAD, where later ones have 112."], "adsorption_energy_eV": {"reaction": "C2H6(g) → C2H6*", "rev-vdW-DF2": -0.58, "r²SCAN+rVV10": -0.69, "optB88-vdW": -0.62, "RPBE": -0.02, "range": "0.67 eV, 140% of their mean size (0.11 eV without RPBE)", "signs": "too near zero to tell"}, "formation_energy_eV": {"reaction": "2 CH4(g) → C2H6* + H2(g)", "rev-vdW-DF2": 0.14, "r²SCAN+rVV10": 0.11, "optB88-vdW": 0.09, "RPBE": 0.81, "range": "0.72 eV, 250% of their mean size (0.05 eV without RPBE)", "signs": "agree"}, "desorption": {"about": "Whole, by detailed balance with an ideal gas, assuming that every collision sticks with no barrier, on 15 sites a nm². It may react sooner. The adsorbate's atoms vibrate harmonically on a rigid slab, with imaginary modes and those under 50 cm⁻¹ raised to that, which understates the entropy of what is loosely bound.", "°C": [200, 300, 400], "rev-vdW-DF2_zero_point_change_on_adsorbing_eV": 0.02, "free_energy_of_adsorption_at_10_Pa_eV": {"rev-vdW-DF2": [0.51, 0.73, 0.94], "r²SCAN+rVV10": [0.4, 0.62, 0.83], "optB88-vdW": [0.47, 0.69, 0.9]}, "log10_rate_constant_per_s": {"rev-vdW-DF2": [9.6, 10.6, 11.2], "r²SCAN+rVV10": [8.4, 9.6, 10.3], "optB88-vdW": [9.2, 10.2, 10.8], "range": [1.2, 1.0, 0.9]}, "unbound_at_this_structure_or_too_weakly_bound_for_a_rate_in": ["RPBE"]}, "in_rev-vdW-DF2": {"bonded": "C to 1 Ta; H to 1 Ta", "bonds_to_the_slab_Å": {"C1–Ta(s)": [2.67], "H2–Ta(s)": [2.21]}, "own_bonds_Å": {"C1–H2": 1.13, "C1–H3": 1.11, "C1–H4": 1.1, "C1–C5": 1.52, "C5–H6": 1.1, "C5–H7": 1.1, "C5–H8": 1.1}, "bader_charge_e": -0.03, "bader_charges_e": {"C1": -0.06, "H2": -0.06, "H3": -0.02, "H4": 0.04, "C5": 0.03, "H6": 0.04, "H7": 0.0, "H8": -0.0}, "work_function_eV": {"clean": 4.28, "with_it": 3.85}, "d_band_centre_of_the_bonded_atoms_when_clean_eV": 0.78, "largest_move_of_a_slab_atom_Å": 0.04, "wavenumbers_cm-1": "46 81 118 128 177 207 415 781 872 991 1141 1217 1303 1373 1420 1445 1452 1512 2600 2806 2951 3003 3015 3030", "poses_and_their_eV_above_it_on_the_structures_mesh": [["C to 1 Ta; H to 1 Ta", 0.0], ["C to 1 Ta", 0.05]], "structure_Å": "C1 0.00 0.00 2.10; H2 0.29 -0.89 1.47; H3 -0.04 0.96 1.54; H4 0.84 0.11 2.80; C5 -1.34 -0.27 2.77; H6 -2.14 -0.38 2.03; H7 -1.60 0.56 3.45; H8 -1.30 -1.19 3.37; Ta(s) 0.54 0.05 -0.52"}, "run_times": ["a search for a fragment's poses with the learned potential PET-MAD (104 atoms): 323 s on 16 vCPUs (AMD EPYC).", "relaxations with a learned potential, and not DFT (104 atoms): 21 s on one shared H100.", "rev-vdW-DF2 relaxation of a slab, 6 runs (96 to 104 atoms): 72 to 826 s each on 16 vCPUs (AMD EPYC, Intel Xeon).", "rev-vdW-DF2 single point on a slab, with a search for lower electronic states, 3 runs (96 to 104 atoms): 88 to 714 s each on 16 vCPUs (AMD EPYC, Intel Xeon).", "r²SCAN+rVV10 single point on a slab, with a search for lower electronic states, 2 runs (96 to 104 atoms): 280 to 473 s each on 16 vCPUs (AMD EPYC, Intel Xeon).", "optB88-vdW single point on a slab, with a search for lower electronic states, 2 runs (96 to 104 atoms): 127 to 190 s each on 16 vCPUs (Intel Xeon).", "RPBE single point on a slab, with a search for lower electronic states, 2 runs (96 to 104 atoms): 98 to 103 s each on 16 vCPUs (AMD EPYC, Intel Xeon).", "rev-vdW-DF2 force constants of an adsorbate by finite differences in the DFT code, 2 runs (104 atoms): 811 to 1,635 s each on 16 vCPUs (AMD EPYC, Intel Xeon)."]}